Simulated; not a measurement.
{"formula": "C4H10BClN2O", "space_group": "P-1", "property": "electric field gradients and quadrupole couplings", "method": {"name": "r²SCAN+rVV10", "program": "dft", "known_error": "In our tests on 74 crystals, 83 quadrupole couplings of various elements lay typically 10% from the measured ones, and within 25% four times in five, though small ones can be far off."}, "notes": ["The gradients are for atoms at rest. Vzz is the tensor's principal value of largest size. A coupling is the size of eQVzz/h, for the isotope's tabulated quadrupole moment Q (Stone, IAEA, INDC(NDS)-0833, 2021). A site's number counts its element's sites in the structure's order.", "Our tests had no ²H, and no ¹⁴N in a molecule. Where water or a CH₃, NH₃ or NH₄ group turns, a measured coupling is an average, and can be far smaller.", "The remaining notes are on the crystal's structure and ground state.", "In a crystal of molecules, the gap in r²SCAN+rVV10 was typically 35 to 45% narrower than by G₀W₀ in our tests."], "caution": "Some of these results are doubtful; see the notes after them.", "structure": {"cell": {"a": 6.241, "b": 6.373, "c": 9.268, "alpha": 84.87, "beta": 86.96, "gamma": 78.56}, "sites": [["C", "2i", 0.1377, 0.2879, 0.1737], ["C", "2i", 0.2747, 0.8039, 0.5063], ["C", "2i", 0.3015, 0.2687, 0.7463], ["C", "2i", 0.313, 0.0924, 0.1542], ["H", "2i", 0.1078, 0.324, 0.2861], ["H", "2i", 0.143, 0.7197, 0.4895], ["H", "2i", 0.133, 0.8644, 0.2417], ["H", "2i", 0.1815, 0.4256, 0.1097], ["H", "2i", 0.2406, 0.8877, 0.6047], ["H", "2i", 0.3173, 0.0454, 0.0439], ["H", "2i", 0.4312, 0.692, 0.5137], ["H", "2i", 0.4231, 0.5402, 0.293], ["H", "2i", 0.4571, 0.6716, 0.0928], ["H", "2i", 0.4711, 0.1291, 0.1769], ["B", "2i", 0.4659, 0.6933, 0.2204], ["O", "2i", 0.2832, 0.9731, 0.3952], ["N", "2i", 0.1276, 0.2442, 0.725], ["N", "2i", 0.2867, 0.9011, 0.2514], ["Cl", "2i", 0.1187, 0.7448, 0.8931]], "relaxed_in": "r²SCAN+rVV10", "starting_structure": "a measured one from the Crystallography Open Database"}, "values": {"sites": {"C1": {"Vzz_1e21_V_per_m2": 4.89, "asymmetry": 0.28}, "C2": {"Vzz_1e21_V_per_m2": 4.75, "asymmetry": 0.08}, "C3": {"Vzz_1e21_V_per_m2": -5.58, "asymmetry": 0.04}, "C4": {"Vzz_1e21_V_per_m2": 3.31, "asymmetry": 0.29}, "H1": {"Vzz_1e21_V_per_m2": 2.77, "asymmetry": 0.07, "isotope": "2H", "quadrupole_coupling_size_MHz": 0.192, "highest_NQR_line_MHz": 0.147}, "H2": {"Vzz_1e21_V_per_m2": 2.69, "asymmetry": 0.09, "isotope": "2H", "quadrupole_coupling_size_MHz": 0.186, "highest_NQR_line_MHz": 0.144}, "H3": {"Vzz_1e21_V_per_m2": 2.42, "asymmetry": 0.08, "isotope": "2H", "quadrupole_coupling_size_MHz": 0.167, "highest_NQR_line_MHz": 0.129}, "H4": {"Vzz_1e21_V_per_m2": 2.7, "asymmetry": 0.05, "isotope": "2H", "quadrupole_coupling_size_MHz": 0.187, "highest_NQR_line_MHz": 0.143}, "H5": {"Vzz_1e21_V_per_m2": 2.74, "asymmetry": 0.08, "isotope": "2H", "quadrupole_coupling_size_MHz": 0.189, "highest_NQR_line_MHz": 0.146}, "H6": {"Vzz_1e21_V_per_m2": 2.72, "asymmetry": 0.06, "isotope": "2H", "quadrupole_coupling_size_MHz": 0.188, "highest_NQR_line_MHz": 0.143}, "H7": {"Vzz_1e21_V_per_m2": 2.73, "asymmetry": 0.09, "isotope": "2H", "quadrupole_coupling_size_MHz": 0.189, "highest_NQR_line_MHz": 0.146}, "H8": {"Vzz_1e21_V_per_m2": 1.91, "asymmetry": 0.05, "isotope": "2H", "quadrupole_coupling_size_MHz": 0.132, "highest_NQR_line_MHz": 0.101}, "H9": {"Vzz_1e21_V_per_m2": 1.86, "asymmetry": 0.06, "isotope": "2H", "quadrupole_coupling_size_MHz": 0.129, "highest_NQR_line_MHz": 0.098}, "H10": {"Vzz_1e21_V_per_m2": 2.64, "asymmetry": 0.07, "isotope": "2H", "quadrupole_coupling_size_MHz": 0.182, "highest_NQR_line_MHz": 0.14}, "B": {"Vzz_1e21_V_per_m2": 1.6, "asymmetry": 0.82, "isotope": "11B", "quadrupole_coupling_size_MHz": 1.57, "highest_NQR_line_MHz": 0.867}, "O": {"Vzz_1e21_V_per_m2": -25.2, "asymmetry": 0.97, "isotope": "17O", "quadrupole_coupling_size_MHz": 15.6, "highest_NQR_line_MHz": 4.15}, "N1": {"Vzz_1e21_V_per_m2": -8.0, "asymmetry": 0.14, "isotope": "14N", "quadrupole_coupling_size_MHz": 3.95, "highest_NQR_line_MHz": 3.1}, "N2": {"Vzz_1e21_V_per_m2": 9.06, "asymmetry": 0.58, "isotope": "14N", "quadrupole_coupling_size_MHz": 4.48, "highest_NQR_line_MHz": 4.0}, "Cl": {"Vzz_1e21_V_per_m2": 34.7, "asymmetry": 0.0, "Vzz_axis": "towards a neighbouring C", "isotope": "35Cl", "quadrupole_coupling_size_MHz": 68.5, "highest_NQR_line_MHz": 34.2}}}, "ground_state": {"method": "r²SCAN+rVV10", "program": "dft", "energy_above_hull_meV_per_atom": 453, "magnetic_order": "none"}, "notes_on_the_results": {"notes": ["By Löwdin's projections, Cl's p orbital along the axis of Vzz holds 1.30 electrons, and the two across it 1.96 each on average. These counts move charge from anions to cations, so they compare only between sites with like neighbours, and to about 0.03 electron. In our tests such counts followed large changes of a gradient, but not always those of about 10%.", "Where the asymmetry is near 1, Vzz's sign and axis say little.", "The remaining notes are on the crystal's structure and ground state.", "Its volume ends 6% smaller than in the measured structure from which it began. The calculation leaves out thermal and zero-point expansion."]}, "run_times": {"this_property": ["r²SCAN+rVV10 single point with electric field gradients (38 atoms, 108 k-points): 24 s on 16 vCPUs (Intel Xeon).", "r²SCAN+rVV10 single point (38 atoms, 108 k-points): 29 s on 16 vCPUs (Intel Xeon).", "Together these used 14 vCPU-minutes."]}}